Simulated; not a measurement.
{"formula": "RbTlCaF4", "space_group": "I4mm", "property": "Bader charges", "method": {"name": "r²SCAN, with Bader's analysis of the density", "program": "our DFT code", "known_error": "In our tests on over 100 crystals, our DFT code's and VASP's mean charges of an element differed by 0.01 e in the median, and by about 0.3 e at most, in perchlorates, where our DFT code's match a calculation with all the electrons."}, "notes": ["A Bader charge is not an oxidation state: in a salt it's usually smaller, and in an alloy it also counts how the atoms share the space.", "Our own script averages the atoms' charges, and gives any maximum of the density on a bond between two like atoms of a non-metal or metalloid to those atoms.", "The values leave out spin–orbit coupling.", "The remaining notes are on the crystal's structure and ground state.", "Without spin–orbit coupling, the gap in r²SCAN of a halide of Tl or Pb is typically about 10% too narrow.", "With spin–orbit coupling a gap in r²SCAN is usually too narrow, so it needn't be nearer the real one than the gap without."], "structure": {"cell": {"a": 4.415, "c": 13.915}, "sites": [["Rb", "2a", 0, 0, 0], ["Tl", "2a", 0, 0, 0.2995], ["Ca", "2a", 0, 0, 0.6461], ["F", "2a", 0, 0, 0.4819], ["F", "2a", 0, 0, 0.8064], ["F", "4b", 0, 0.5, 0.1405]], "relaxed_in": "r²SCAN", "starting_structure": "a calculated one from the Alexandria database"}, "values": {"mean_charges_e": {"Rb": 0.9, "Tl": 0.85, "Ca": 1.65, "F": -0.85}, "mean_basin_volumes_Å3": {"Rb": 26.1, "Tl": 31.4, "Ca": 11.1, "F": 16.6}}, "ground_state": {"method": "r²SCAN", "program": "our DFT code", "energy_above_hull_meV_per_atom": 42, "magnetic_order": "none"}, "run_times": {"this_property": ["Our DFT code, r²SCAN single point with Bader charges (7 atoms, 288 k-points): 14 s on 4 vCPUs (Intel Xeon)."]}}